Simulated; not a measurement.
{"formula": "Sr2CeO4", "space_group": "Pbam", "property": "effective masses", "method": {"name": "r²SCAN without spin–orbit coupling or phonons, as the bare bands' conductivity masses, averaged over each edge's carriers at 300 K", "program": "The DFT code and BoltzTraP2 26.3.1"}, "notes": ["A carrier's mass is the harmonic mean over directions.", "The distance to the next band is the least at one k-point, among the states within 0.1 eV of the edge.", "A density-of-states mass gives the effective density of states at 300 K, and can lie under the conductivity mass where a band isn't parabolic.", "Values are capped at 50 mₑ. A heavier mass is only rough, and the interpolation's noise can make it far too light.", "Coordinates of k are in the reciprocal axes of the conventional cell.", "The remaining notes are on the crystal's structure and ground state.", "The gap in r²SCAN is typically 20 to 30% too narrow, by our tests."], "caution": "Some of these results are doubtful; see the notes after them.", "values": {"electron_mass_mₑ": 32, "electron_masses_by_direction_mₑ": {"along c": 13, "along a": "over 50", "along b": "over 50"}, "electron_density_of_states_mass_mₑ": 24, "effective_density_of_conduction_states_at_300_K_per_cm3": 3e+21, "conduction_bottom_at": "zone-boundary point k = (0.5, 0.5, 0)", "distance_to_the_next_conduction_band_eV": 0.0, "hole_mass_mₑ": 5.0, "hole_masses_by_direction_mₑ": {"along b": 4.7, "along a": 5.0, "along c": 5.2}, "hole_density_of_states_mass_mₑ": 4.2, "effective_density_of_valence_states_at_300_K_per_cm3": 2.1e+20, "valence_top_at": "zone-boundary point k = (0, 0, 0.5)", "distance_to_the_next_valence_band_eV": 0.01}, "structure": {"cell": {"a": 6.118, "b": 10.336, "c": 3.617}, "sites": [["Sr", "4g", 0.0637, 0.3207, 0], ["Ce", "2b", 0, 0, 0.5], ["O", "4g", 0.2267, 0.0431, 0], ["O", "4h", 0.1434, 0.8058, 0.5]], "relaxed_in": "r²SCAN", "starting_structure": "a calculated one from the Materials Project"}, "ground_state": {"method": "r²SCAN", "program": "dft", "energy_above_hull_meV_per_atom": 0, "magnetic_order": "none"}, "notes_on_the_results": {"notes": ["Electrons, whose edge lies at the zone-boundary point k = (0.5, 0.5, 0): 12.6 mₑ along c, 76 along a and 1000 along b, with a harmonic mean of 32.1. Their density-of-states mass, with all bands and valleys, is 24.3 mₑ. Two bands meet at the edge.", "HSE06 puts the conduction bottom at zone-boundary point k = (0.5, 0.5, 0.5), so the electrons' masses may differ from these.", "The conduction band may be cerium's 4f, which r²SCAN misplaces."], "on_the_method": {"known_error": "We have no test on bands as narrow as its electrons' and holes', whose masses depend strongly on the functional, and whose real carriers often hop as small polarons."}}, "run_times": {"this_property": ["r²SCAN single point with band energies, 3 runs (14 atoms, 48 k-points): from 14 s (bands at 1 k-point) to 26 s (bands at 54 k-points) on 4 vCPUs (AMD EPYC), summing to 60 s.", "r²SCAN single point with band energies, 3 runs (14 atoms, 48 k-points): from 15 s (bands at 246 k-points) to 31 s (bands at 320 k-points) on 16 vCPUs (AMD EPYC), summing to 67 s.", "BoltzTraP2, band interpolation and Boltzmann transport (14 atoms, 12 bands, 307 irreducible k-points): 7 s on 4 vCPUs (AMD EPYC).", "Together these used 22 vCPU-minutes."]}}